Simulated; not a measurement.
{"formula": "LuN", "space_group": "Fm-3m", "property": "the band gap in the modified Becke–Johnson potential, a semilocal stand-in for a hybrid", "method": {"name": "the mBJ potential, starting from the crystal as relaxed in r²SCAN", "program": "VASP 6.6.1", "run_in": "mBJ", "in_general": "Tran and Blaha's potential (2009) is made for gaps. It is self-consistent on the ground state's structure and magnetic order, without spin–orbit coupling. In our tests against measured gaps, it erred by 0.2 eV without bias for 29 common s–p semiconductors, where r²SCAN was 0.55 too low. mBJ averaged 0.7 too low for wide-gap insulators, 0.4 for empty d shells and 1.3 for copper(I). Open d shells can be far off. VASP gives the potential and its levels, and our own scripts find the band edges.", "caveats": ["The authors of mBJ fitted its two parameters to the measured band gaps of 23 solids, and this crystal may have been among them."]}, "values": {"band_gap_in_mBJ_in_eV": 1.1, "excess_of_the_least_direct_gap_over_the_band_gap_in_mBJ_in_eV": 0.59}, "structure": {"cell": {"a": 4.737}, "sites": [["Lu", "4a", 0, 0, 0], ["N", "4b", 0.5, 0.5, 0.5]], "relaxed_in": "r²SCAN", "starting_structure": "a measured one from the Crystallography Open Database"}, "notes_on_the_results": {"notes": ["Band gap in mBJ, by VASP, on the structure that r²SCAN gave: 1.10 eV, indirect, from Γ to X. The least direct gap is 1.69 eV, at X.", "The potential's strength c, which follows from the cell's mean of |∇ρ|/ρ, is 1.33. Becke and Johnson's own potential has c = 1.", "Band gap in r²SCAN itself, by our DFT code in the ground state: 0.20 eV, indirect, from Γ to X."]}, "run_times": {"this_calculation": ["VASP, mBJ ground state and band-edge search (2 atoms, 9×9×9 k-mesh): 33 s on 16 vCPUs (AMD EPYC)."]}}